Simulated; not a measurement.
{"property": "binding energies and charge levels of a defect pair", "host": "4H-SiC", "formula": "SiC", "space_group": "P6_3mc", "defect": "P on a site of C next to an interstitial F", "symbol": "P_C–F_i", "method": "The defects' values and the gaps are calculated by DFT, and not measured. The main ones are the hybrid HSE06's, with r²SCAN's beside them where those were obtained. The program is the DFT code, a plane-wave PAW code, at 420 eV, with one mean-value k-point in each supercell. In every functional the cell is held at r²SCAN's lattice, and the host's sites and the distances between them are r²SCAN's. At each charge r²SCAN relaxed many starts in the small cell (sites, bonds made or broken, spins and random moves), and the best of those in the main cell. HSE06 then relaxed the best few at the charges that might be stable, with further starts where a carrier might settle on one atom. In the main cell the lowest states' energies add r²SCAN's change from that k-point to a 2×2×2 mesh. Charged cells have Kumagai and Oba's correction (Phys. Rev. B 89, 195205), by our own code, with the static permittivity. Band edges are the perfect crystal's in the same functional, a hybrid's from a coarse mesh plus r²SCAN's change to a fine one, and they aren't shifted to the measured gap. As a check of the size, r²SCAN's lowest structures were relaxed again in the large cell. There is no spin–orbit coupling, dispersion term or vibrational energy. Each run's spin is collinear and fixed. Open shells with no net spin were tried only on dangling bonds in a covalent crystal, or where some moments had turned over by themselves. Holes on separate anions were mostly tried only with parallel spins, so their net spin is undecided.", "known_error": "Against 60 measured levels of pairs, most of them in Si and none a deep one in an oxide, this method's HSE06 missed by 0.09 eV on average and by at most 0.42, so close levels or spins may be in the wrong order, and 14 of the 60 came out metastable or at or beyond a band's edge. Against 18 measured binding energies HSE06 missed by 0.21 eV on average and by at most 0.74, nearly always binding too strongly. Other functionals' values weren't checked against measurements. Levels in wide-gap oxides and nitrides are probably less sure, since they move with the share of exact exchange. The large cell moved about 95% of r²SCAN's levels and bindings by 0.09 eV or less, though it tends to move a layered host's further. Searching 61 defects again, with three times the random moves, found a lower state in HSE06 for 5 of them, by 0.2 to 0.5 eV, and at 7 of 183 stable charges.", "definitions": "The two parts are nearest neighbours of their kinds of site, and an interstitial lies beside its partner or on an atom beside it. A binding energy is the separate parts' energy less the pair's, so it's positive where they attract. At a fixed charge the parts share it in the cheapest way that their counted states allow, which may leave a hole (h⁺) or an electron (e⁻) to the crystal. At a given Fermi level each has its own stable charge, and electrons come and go at that level. A neutral defect is the lowest of its neutral state and its charged ones with their carriers given to the crystal, at the band's edge or self-trapped. Each charge has the lowest sites, shape and spin that were found for it, so a level may join states on unlike sites. Levels are thermodynamic. Stable charges, structures and unlabelled values are HSE06's. A level at or just beyond an edge is of a localised state, and may lie inside the real gap, above all where HSE06's is too narrow. Another functional's values are for the same charges, from its own valence band, and may lie outside its own gap. They're left out where no such state was obtained in it, or its lowest isn't counted. A state isn't counted if a carrier has over 30% of its weight spread on the far half of the atoms, so shallow, hydrogen-like levels are missing, and such a donor or acceptor shows as charged across the gap. Nor is one in which the host breaks down at an extreme charge, by joining its anions with more holes than the parts bring or by further atoms leaving their sites, though most that have a milder charge's shape do count, as do most pairs with v_O at +2. Such states weren't searched in full. A state's energy is its cell's less the perfect cell's, with its electrons exchanged at the valence band's top and no reservoir for its atoms. Its nearest atoms are in Å from its middle. An atom's moment is the spin in its share of the cell, which can be a neighbour's dangling bond's. A small v is a vacancy.", "notes_with_values_in_HSE06_unless_they_name_another_method": ["Some of these results are doubtful; see the notes after them."], "band_gap_eV": {"HSE06": 3.14, "r2SCAN": 2.6}, "binding_energies": {"at_fixed_charge": [{"reaction": "P_C(+1) + F_i(+1) → P_C–F_i(+2)", "binding_eV": {"HSE06": -0.61, "r2SCAN": -0.07, "r2SCAN_in_the_large_cell": -0.03}}, {"reaction": "P_C(+1) + F_i(-1) → P_C–F_i(0)", "binding_eV": {"HSE06": 0.69, "r2SCAN": 0.69, "r2SCAN_in_the_large_cell": 0.7}}], "by_fermi_level_in_HSE06": [{"fermi_level": "the valence band's top", "reaction": "P_C(+1) + F_i(+1) → P_C–F_i(+2)", "binding_eV": {"HSE06": -0.61}}, {"fermi_level": "mid-gap", "reaction": "P_C(+1) + F_i(-1) → P_C–F_i(0)", "binding_eV": {"HSE06": 0.69}}, {"fermi_level": "the conduction band's bottom", "reaction": "P_C(+1) + F_i(-1) → P_C–F_i(0)", "binding_eV": {"HSE06": 0.69}}], "between_neutral_defects_in_HSE06": {"binding_eV": {"HSE06": 3.83}, "with_their_carriers_in_the_crystal": ["P_C(+1)", "F_i(-1)"]}}, "stable_charges_in_HSE06": [2, 0], "charge_transition_levels": [{"transition": "(+2/0)", "above_valence_band_eV": {"HSE06": 0.29, "r2SCAN": 0.12, "r2SCAN_in_the_large_cell": 0.14}, "below_conduction_band_in_HSE06_eV": 2.85}], "levels_of_metastable_charges_between": [{"transition": "(+2/+1)", "above_valence_band_eV": {"HSE06": 0.96}, "below_conduction_band_in_HSE06_eV": 2.18}], "parts_alone": {"P_C": {"stable_charges_in_HSE06": [1], "charge_transition_levels": []}, "F_i": {"stable_charges_in_HSE06": [1, -1], "charge_transition_levels": [{"transition": "(+1/-1)", "above_valence_band_eV": {"HSE06": 0.94, "r2SCAN": 0.5, "r2SCAN_in_the_large_cell": 0.51}, "below_conduction_band_in_HSE06_eV": 2.2}]}}, "states": [{"method": "HSE06, with r²SCAN's change to the finer mesh in its energy", "charge": 2, "stable_for_fermi_levels_eV": [0.0, 0.29], "net_spin_μB": 0, "structure": "One F lies between the sites, with 1 P at 1.61 Å and 1 Si at 1.72 Å. One P lies 0.53 Å from a 4-fold site of C, with 1 F at 1.61 Å, 4 Si at 2.10 to 2.70 Å and 1 C at 2.70 Å. Those two atoms are 1.61 Å apart.", "energy_eV": {"HSE06": -1308.818}, "of_which_Kumagai_Oba_correction_eV": 0.885, "nearest_atoms": ["F 0.17 -0.19 -0.76", "P -0.17 0.19 0.76", "Si -0.13 0.12 -2.43", "Si -0.15 2.29 0.97", "Si -1.98 -0.90 1.01", "Si 1.66 -0.89 1.10", "C -0.16 -1.73 -2.46", "C 1.45 1.07 -2.41"], "next_state_found": {"method": "HSE06, with r²SCAN's change to the finer mesh in its energy", "higher_by_eV": {"HSE06": 0.05}, "net_spin_μB": 0, "structure": "One F lies between the sites, with 1 Si at 1.67 Å and 1 P at 1.68 Å. One P lies 0.63 Å from a 4-fold site of C, with 1 F at 1.68 Å, 3 Si at 2.08 to 2.15 Å and 1 C at 2.53 Å. Those two atoms are 1.68 Å apart."}}, {"method": "HSE06", "charge": 1, "stable_for_fermi_levels_eV": null, "net_spin_μB": 1, "structure": "One P lies on a 4-fold site of C, with 4 Si at 2.15 to 2.17 Å. One F lies between the sites, with 3 Si at 1.69 to 1.91 Å. Those two atoms are 3.86 Å apart. No atom near it has a moment of 0.1 μB.", "energy_eV": {"HSE06": -1307.86}, "of_which_Kumagai_Oba_correction_eV": 0.245}, {"method": "HSE06, with r²SCAN's change to the finer mesh in its energy", "charge": 0, "stable_for_fermi_levels_eV": [0.29, 3.14], "net_spin_μB": 0, "structure": "One P lies on a 4-fold site of C, with 4 Si at 2.10 to 2.18 Å and 1 F at 2.24 Å. One F lies between the sites, with 3 Si at 1.88 to 2.01 Å, 1 P at 2.24 Å and 5 C at 2.27 to 2.34 Å. Those two atoms are 2.24 Å apart.", "energy_eV": {"HSE06": -1308.235}, "of_which_Kumagai_Oba_correction_eV": 0, "nearest_atoms": ["P 0.00 -0.93 0.63", "F 0.00 0.93 -0.63", "Si 1.51 1.81 -1.30", "Si -1.51 1.80 -1.31", "Si 0.00 -0.85 -1.56", "Si 0.00 -2.91 1.34", "Si -1.75 0.16 1.30", "Si 1.75 0.17 1.30", "C -1.63 1.89 0.64", "C 1.63 1.90 0.64", "C 0.00 2.78 -1.99", "C 1.62 0.01 -2.03", "C -1.62 0.01 -2.04", "Si 0.00 2.72 1.23"], "next_state_found": {"method": "HSE06, with r²SCAN's change to the finer mesh in its energy", "higher_by_eV": {"HSE06": 0.23}, "net_spin_μB": 0, "structure": "One P lies on a 4-fold site of C, with 4 Si at 2.14 to 2.16 Å. One F lies between the sites, with 3 Si at 1.70 to 1.91 Å and 2 C at 2.22 Å. Those two atoms are 3.86 Å apart."}}], "search": {"charges_tried": [-2, -1, 0, 1, 2, 3, 4], "r2SCAN_relaxations_in_the_small_cell": 462, "r2SCAN_relaxations_in_the_main_cell": 33, "HSE06_relaxations": 12}, "host_crystal": {"lattice": "relaxed in r²SCAN", "primitive_cell_Å": ["3.0775 0.0000 0.0000", "-1.5388 2.6652 0.0000", "0.0000 0.0000 10.0765"], "atoms_Å": ["Si 0.0000 0.0000 10.0762", "Si 0.0000 0.0000 5.0380", "Si 0.0000 1.7768 2.5194", "Si 1.5388 0.8884 7.5577", "C 0.0000 0.0000 1.8885", "C 0.0000 0.0000 6.9268", "C 0.0000 1.7768 4.4143", "C 1.5388 0.8884 9.4526"], "static_permittivity_in_r2SCAN_xx_yy_zz": [9.7, 9.7, 10.4], "supercells": {"small": {"atoms": 96, "nearest_image_Å": 10.7}, "main": {"atoms": 160, "nearest_image_Å": 12.3, "matrix": [[0, 4, 0], [2, -1, -1], [-5, -2, 0]], "k_point": [0.188, 0.145, 0.25]}, "large": {"atoms": 320, "nearest_image_Å": 15.9}}}, "notes_on_the_results": {"notes_with_values_in_HSE06_unless_they_name_another_method": ["P_C–F_i(+2) was, in HSE06, 0.48 eV lower with its parts further apart, which isn't counted."]}, "run_times": ["search of many r²SCAN relaxations, four at a time, in the small cell, 11 runs (96 to 97 atoms): 673 to 1,334 s each on 16 vCPUs (AMD EPYC).", "r²SCAN relaxation, in the main cell, 34 runs: 22 to 221 s each on 8 vCPUs (AMD EPYC, Intel Xeon).", "HSE06 band edges, in the primitive cell (8 atoms): 8 s on 32 vCPUs (AMD EPYC).", "r²SCAN band edges, in the primitive cell, 2 runs (8 atoms): 6 to 10 s each on 32 vCPUs (AMD EPYC).", "HSE06 relaxation, in the main cell, 13 runs: 5 to 12 s each on one H100.", "r²SCAN single point, in the main cell on 2×2×2 k-points, 22 runs: 26 to 93 s each on 16 vCPUs (AMD EPYC, Intel Xeon).", "r²SCAN single point, in the main cell, 9 runs: 16 to 49 s each on 8 vCPUs (AMD EPYC).", "r²SCAN relaxation, in the large cell: 31 s on 32 vCPUs (AMD EPYC).", "r²SCAN relaxation, in the large cell, 2 runs: 5 s each on one H100."]}